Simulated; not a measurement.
{"material": "amorphous Ta₆₄Si₃₆ oxide", "nominal_atomic_percent": {"O": 69.88, "Si": 10.84, "Ta": 19.28}, "how_its_cells_were_made": "The learned potential PET-MAD-S 1.6 cooled 6 melts of about 102 atoms (starting temperature 4300 to 4500 K) at 95 to 99 K/ps, with its pressure corrected to DFT's, to 45% of their starting temperature, and then to 300 K in a few ps. VASP, in r²SCAN+rVV10 without spin, then relaxed each glass's atoms and volume at 0 K. Springs kept the hot anions from pairing. So fast a quench leaves more disorder than a real glass has, and the composition may really crystallise or unmix.", "cell": "Number 2 of 6. One cell's values scatter about the glass's.", "atoms_in_the_cell": {"O": 72, "Si": 11, "Ta": 20}, "structure": {"method": "A learned potential's quench, last relaxed in r²SCAN+rVV10 by our DFT code.", "cubic_cell_side_angstrom": 11.367, "positions_angstrom": {"O": [[0.15, 2.75, 8.15], [11.03, 8.66, 1.99], [6.7, 4.13, 9.22], [5.19, 7.03, 7.2], [4.72, 2.75, 2.14], [3.07, 0.84, 2.66], [7.85, 0.4, 0.21], [6.75, 9.78, 7.02], [7.62, 7.52, 1.51], [7.8, 7.32, 6.09], [11.24, 0.01, 3.33], [3.48, 8.29, 5.45], [3.59, 8.69, 0.19], [11.08, 0.74, 9.76], [4.33, 1.45, 7.31], [9.99, 0.64, 7.34], [2.39, 8.63, 8.38], [6.91, 0.92, 2.6], [7.69, 7.64, 8.99], [1.64, 4.08, 9.89], [8.74, 5.3, 7.79], [1.37, 10.15, 10.58], [5.21, 0.5, 0.39], [0.45, 10.13, 5.8], [9.35, 9.28, 7.35], [0.62, 6.54, 3.93], [9.15, 2.54, 9.07], [4.66, 7.51, 2.53], [8.59, 10.27, 2.21], [3.69, 5.09, 8.26], [6.44, 3.31, 0.25], [4.62, 1.18, 4.62], [5.49, 5.56, 4.83], [6.73, 9.34, 10.93], [9.58, 1.34, 1.9], [4.09, 10.04, 7.06], [0.64, 4.19, 4.99], [10.94, 6.14, 1.2], [4.81, 10.68, 9.45], [0.7, 5.25, 7.63], [6.57, 3.18, 4.59], [1.94, 11.05, 7.59], [10.12, 6.45, 5.89], [8.54, 5.77, 10.69], [2.39, 6.33, 1.5], [10.81, 1.93, 5.2], [7.94, 11.01, 9.01], [5.22, 3.74, 6.71], [2.4, 1.0, 9.9], [10.42, 7.18, 8.91], [8.1, 5.35, 4.3], [8.92, 10.87, 5.23], [1.16, 7.74, 6.34], [4.36, 3.12, 10.01], [4.31, 4.87, 0.58], [0.43, 2.51, 2.84], [2.86, 10.57, 4.76], [4.77, 10.33, 2.67], [7.12, 1.11, 6.6], [6.3, 4.8, 2.44], [5.71, 8.89, 4.6], [0.78, 7.51, 10.82], [0.66, 0.82, 0.79], [9.12, 7.74, 3.78], [10.61, 4.7, 9.83], [5.72, 6.74, 11.13], [2.74, 5.59, 5.74], [2.22, 8.57, 2.87], [2.0, 1.83, 4.9], [6.36, 1.57, 9.51], [9.4, 8.12, 11.35], [3.15, 6.61, 10.33]], "Si": [[1.05, 0.39, 10.62], [8.77, 6.67, 4.96], [5.44, 3.94, 1.38], [8.23, 0.46, 1.77], [3.03, 0.75, 4.26], [0.43, 4.2, 8.8], [11.19, 1.16, 2.14], [6.63, 4.71, 4.04], [0.67, 2.7, 4.45], [10.42, 1.62, 8.58], [5.96, 2.98, 10.09]], "Ta": [[2.22, 8.51, 10.21], [5.35, 8.74, 6.39], [4.43, 5.46, 6.44], [8.57, 4.37, 9.29], [7.35, 7.6, 10.95], [5.69, 2.09, 5.94], [8.26, 10.9, 7.17], [9.13, 8.52, 2.07], [10.44, 6.59, 10.8], [2.13, 9.41, 6.49], [9.01, 7.48, 7.69], [10.67, 0.05, 5.15], [3.36, 4.73, 9.99], [0.78, 5.96, 5.83], [3.52, 0.25, 8.44], [0.92, 7.24, 2.29], [5.0, 0.83, 2.15], [4.1, 6.97, 0.84], [6.52, 11.19, 10.33], [3.95, 8.96, 3.61]]}}, "density": {"method": "The volume that VASP's r²SCAN+rVV10 gave after the learned potential's quench.", "known_error": "It was 4% from the measured density (root mean square) in 45 oxide glasses and dense films.", "g_per_cm3": 5.74}, "thermal_conductivity": {"method": "Calculated by the harmonic theory of Allen and Feldman, in r²SCAN+rVV10 without spin, by our plane-wave PAW DFT code. That relaxed the cell's atoms again at its volume, to 0.003 eV/Å, and found its force constants by perturbation theory, at 500 eV and Γ. They were interpolated to 4×4×4 wavevectors, with the long-ranged forces of the Born charges. A mode's diffusivity sums its couplings to the others by the heat flux, and we gave that sum's delta function a Gaussian's standard deviation of 1.2 meV, which is four spacings of the lower half of the modes. The modes have Bose–Einstein statistics, and the structure is frozen at every temperature. Anharmonicity, the long free paths of sound waves, any electrons' heat and a film's interfaces are left out.", "known_error": "It usually reads low, and it failed its check on films. For about 55 bulk oxide glasses at room temperature, it gave a median 0.8 of the measured value, and 0.65 to 1.1 for eight in ten. About a quarter of those were measured as diffusivities, which we multiplied by our own heat capacities. For 19 oxide and nitride films the median was 0.8 too, but that range was 0.5 to 1.6, and it predicted the changes between one laboratory's films no better than assuming none. In–Zn and In–Ga–Zn oxides read 0.45 to 0.75, and no oxide of Hf or Zr could be checked. Other temperatures are nearly unchecked, and the cold values can be much lower still, as Si₃N₄'s was at 100 K.", "at_300_k_w_per_m_k": 0.601, "along_x_y_and_z_at_300_k_w_per_m_k": [0.575, 0.605, 0.622], "by_temperature_w_per_m_k": {"100 K": 0.319, "150 K": 0.424, "200 K": 0.499, "250 K": 0.556, "300 K": 0.601, "400 K": 0.664, "500 K": 0.704, "600 K": 0.731}}, "dielectric_response": {"method": "Perturbation theory in r²SCAN+rVV10 by our DFT code, on a shifted 2×2×2 mesh, with the ions' part from the harmonic modes at Γ. One soft mode can dominate that part in a cell.", "known_error": "These weren't themselves checked against measurements. In 356 oxide cells both constants were a median 2% above those of a method in VASP, whose static constant erred by about 25% against measured oxides. That one was 1.6 to 1.8 times too high for five of nine films with much La or Zr, and only 0.4 to 0.6 of the four highest measured constants, those of Nb₂O₅, SrTa₂O₆, LaLuO₃ and a bismuth borate.", "electronic_dielectric_constant": 3.48, "static_dielectric_constant": 11.9, "mean_born_charges_e": {"O": -2.21, "Si": 3.81, "Ta": 5.85}}, "run_times": ["r²SCAN+rVV10 relaxation, perturbation theory with a field and Allen–Feldman sums in our DFT code (103 atoms): 658 s on 16 vCPUs (AMD EPYC)."]}